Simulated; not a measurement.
{"material": "amorphous Co₄₀Fe₄₀Y₂₀", "nominal_atomic_percent": {"Co": 40.0, "Fe": 40.0, "Y": 20.0}, "how_its_cells_were_made": "The learned potential PET-OMat-S 1.0 cooled 4 melts of about 100 atoms (starting temperature 1600 to 1700 K) at 12 to 13 K/ps, with its pressure corrected to DFT's, to 45% of their starting temperature, and then to 300 K in a few ps. VASP, in r²SCAN at one k-point, with collinear spin from a ferromagnetic start, then relaxed each glass's atoms and volume at 0 K. So fast a quench leaves more disorder than a real glass has, and the composition may really crystallise or unmix.", "cell": "Number 4 of 4. One cell's values scatter about the glass's.", "atoms_in_the_cell": {"Co": 40, "Fe": 40, "Y": 20}, "structure": {"method": "A learned potential's quench, relaxed in r²SCAN by VASP.", "cubic_cell_side_angstrom": 11.483, "positions_angstrom": {"Co": [[2.03, 1.15, 6.5], [6.53, 10.06, 11.02], [10.58, 0.67, 5.72], [6.27, 1.93, 5.8], [9.5, 10.84, 7.75], [5.23, 0.06, 1.94], [9.61, 4.0, 8.02], [2.45, 10.51, 10.47], [0.91, 1.61, 4.43], [6.45, 7.92, 0.32], [6.63, 0.06, 3.88], [9.92, 7.29, 6.31], [8.67, 3.96, 0.78], [10.58, 8.42, 10.87], [7.28, 5.88, 0.64], [8.77, 10.1, 9.96], [8.51, 2.31, 5.76], [2.49, 8.42, 6.87], [0.09, 0.63, 7.89], [8.09, 7.46, 4.85], [4.98, 3.91, 5.55], [6.33, 6.39, 9.77], [4.41, 5.38, 9.46], [11.37, 10.33, 9.58], [10.11, 6.12, 8.58], [11.31, 5.38, 5.94], [9.0, 10.55, 2.38], [7.88, 6.42, 8.05], [8.36, 7.9, 2.63], [8.61, 9.11, 0.57], [4.57, 9.97, 3.65], [4.28, 4.37, 2.22], [1.41, 8.64, 9.16], [10.6, 8.71, 1.94], [3.64, 0.6, 8.9], [4.33, 2.09, 1.47], [2.58, 7.21, 10.97], [1.02, 0.85, 10.11], [3.46, 5.14, 4.31], [10.65, 4.69, 10.64]], "Fe": [[4.21, 2.04, 7.02], [2.09, 10.66, 7.98], [2.96, 1.74, 11.07], [6.74, 9.63, 2.07], [9.28, 1.69, 7.82], [2.61, 6.55, 8.56], [1.86, 3.58, 5.64], [0.64, 7.79, 5.21], [4.18, 2.84, 9.28], [0.49, 7.15, 7.53], [3.14, 7.85, 4.38], [2.24, 6.05, 6.14], [1.19, 5.84, 3.86], [4.62, 6.28, 0.24], [8.3, 7.71, 10.14], [0.08, 9.61, 7.14], [11.28, 2.79, 6.72], [1.17, 8.93, 0.27], [8.85, 0.88, 3.9], [8.56, 5.5, 2.61], [11.17, 2.72, 9.35], [0.38, 6.66, 10.0], [2.87, 6.32, 2.03], [10.81, 4.85, 1.59], [10.58, 10.66, 0.42], [9.58, 6.63, 0.62], [4.58, 0.01, 11.12], [7.81, 0.04, 6.03], [10.39, 6.73, 3.67], [8.4, 5.17, 10.1], [3.37, 4.38, 7.57], [1.21, 8.28, 2.86], [0.81, 4.71, 8.06], [6.7, 9.26, 4.48], [8.77, 2.79, 10.09], [10.07, 8.46, 8.52], [1.95, 2.45, 8.38], [0.6, 6.71, 1.09], [9.88, 0.66, 9.93], [10.98, 0.25, 3.09]], "Y": [[4.67, 10.59, 6.31], [2.0, 11.47, 1.61], [6.64, 0.56, 8.83], [1.69, 10.43, 4.86], [8.24, 5.04, 5.62], [2.1, 4.41, 10.76], [6.6, 3.8, 8.02], [5.09, 6.71, 6.63], [3.96, 8.93, 1.31], [6.81, 3.08, 3.14], [9.77, 9.6, 4.78], [10.44, 3.43, 3.95], [3.91, 1.66, 4.18], [1.85, 3.44, 2.42], [10.79, 2.06, 0.77], [4.52, 8.79, 9.44], [7.74, 0.7, 0.72], [5.77, 6.67, 3.1], [7.51, 8.96, 7.4], [5.87, 3.61, 11.32]]}}, "density": {"method": "The volume that VASP's r²SCAN gave after the learned potential's quench.", "known_error": "Against 31 measured amorphous metals it was 3% high on average, and its root-mean-square error in a change was 9%.", "g_per_cm3": 6.98}}